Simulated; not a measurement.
{"formula": "La2Ni3IrAs4", "space_group": "P-4m2", "property": "orbital make-up of the electronic states", "method": {"name": "r²SCAN, with Löwdin's projections of the states", "program": "our DFT code", "known_error": "In our tests on 61 crystals, our DFT code and VASP agreed within 0.05 eV on a centre and 1 point on a share nine times in ten, but another choice of orbitals often changes a share by 10 to 60% of itself, and typically moves a centre by 0.1 eV, or by 0.3 for an early metal's d and 0.7 for a metal's p."}, "notes": ["Our DFT code projects the states on free atoms' orbitals, made orthogonal by Löwdin's method, and our own script averages over energy, so counts and shares are approximate.", "A shell's centre is the mean energy of the middle 80% of its filled states, over all its element's atoms, and its marks are the means around their 10% and 90% points. Its count includes its share of the bonds, so a formally empty shell has one too.", "Energies are from the Fermi level, and states are counted down to −12 eV, or −17 for La 5d, As 4s and As 4p. A shell may have gaps between its marks, so its centre is a mean and needn't be a level. Weight in a distant band can pull a mark far out, and the centre too.", "Densities of states are of both spins, and are converged to about 5%, except beside narrow peaks and in dips. Those at the Fermi level are averaged over about 0.1 eV, so beside a steep edge they take in its tail.", "The rest of the states lies in shells that aren't named, such as most elements' outer s, or in no orbital, as between the atoms. Most metals' empty p shells aren't projected on, so their neighbours' counts and shares take in part of that weight.", "The d shell of La is wide enough to take in part of the neighbours' states, so its weight in the filled states and at the Fermi level can be too high.", "The f shell of La is empty in the free atom, so its count is mixed in from other states, and its weight in the filled states and at the Fermi level depends much on the projection.", "These states are calculated without spin–orbit coupling, which would split Ir 5d.", "The remaining notes are on the crystal's structure and ground state.", "r²SCAN can give a metal moments that are too large, or that the real one lacks, and can choose the wrong order."], "caution": "The crystal's structure or ground state is in some doubt; see the notes after the results.", "values": {"filled_shells": {"La 5d": {"electrons_per_atom": 2.3, "centre_eV": null, "lower_mark_eV": null, "upper_mark_eV": -0.6}, "La 4f": {"electrons_per_atom": 0.2, "centre_eV": -2.08, "lower_mark_eV": -5.2, "upper_mark_eV": -0.4}, "Ni 3d": {"electrons_per_atom": 8.8, "centre_eV": -2.42, "lower_mark_eV": -4.2, "upper_mark_eV": -1.3}, "Ir 5d": {"electrons_per_atom": 8.0, "centre_eV": -3.1, "lower_mark_eV": -5.3, "upper_mark_eV": -1.1}, "As 4s": {"electrons_per_atom": 1.6, "centre_eV": -11.88, "lower_mark_eV": -13.0, "upper_mark_eV": -6.6}, "As 4p": {"electrons_per_atom": 3.6, "centre_eV": -4.35, "lower_mark_eV": -6.4, "upper_mark_eV": -1.3}}, "states_at_the_fermi_level_per_eV_per_atom": 0.35, "mean_states_per_eV_per_atom_in_ranges_from_the_fermi_level": {"−1.5 to 0 eV": 0.54, "−0.3 to 0 eV": 0.3, "0 to 0.3 eV": 0.52, "0 to 1.5 eV": 0.4}, "shares_at_the_fermi_level_percent": {"Ni 3d": 34, "As 4p": 23, "La 5d": 17, "Ir 5d": 14, "La 4f": 4, "As 4s": 2, "the rest": 5}, "states_at_the_fermi_level_per_eV_per_atom_of_its_element": {"La 5d": 0.29, "La 4f": 0.072, "Ni 3d": 0.4, "Ir 5d": 0.47, "As 4s": 0.021, "As 4p": 0.2}}, "structure": {"cell": {"a": 4.257, "c": 9.651}, "sites": [["La", "2g", 0, 0.5, 0.2541], ["Ni", "1a", 0, 0, 0], ["Ni", "2g", 0, 0.5, 0.6124], ["Ir", "1b", 0.5, 0.5, 0], ["As", "1c", 0.5, 0.5, 0.5], ["As", "1d", 0, 0, 0.5], ["As", "2g", 0, 0.5, 0.8615]], "relaxed_in": "r²SCAN", "starting_structure": "a calculated one from the Alexandria database"}, "ground_state": {"method": "r²SCAN", "program": "our DFT code", "energy_above_hull_meV_per_atom": 36, "magnetic_order": "ferromagnetic", "kind_of_order_is_decided_in_this_method": false}, "notes_on_the_results": {"notes": ["Part of La 5d lies far down, among the s bands, which pull its lower mark down to −9.8 eV, and can pull its centre too, which comes out at −3.31 eV, so neither is given as a value.", "Within 1.5 eV of the Fermi level the density of states, per eV and atom and averaged over about 0.1 eV, is highest (1.06) at the lower end of that range. Within 1.5 eV of the Fermi level it is lowest (0.21) at +1.10 eV.", "The remaining notes are on the crystal's structure and ground state.", "The magnetic order is undecided, since the lowest states are too close to rank with confidence."]}, "run_times": {"this_property": ["Our DFT code, r²SCAN single point with density of states (10 atoms, 256 k-points, 1,792-point k-mesh for the density of states, spin-polarised): 64 s on 16 vCPUs (AMD EPYC)."]}}